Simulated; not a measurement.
{"what": "The least recoil energy that knocks NH off a surface, as in sputtering and in the ion step of plasma atomic layer etching", "surface": "β-Si₃N₄(0001) with 6.0 NH₂ and 6.0 NH per nm²", "kick": "It's given to the group NH, led by its N, along the outward normal. All its atoms get the same velocity, whereas a real collision usually hits one. Of a recoil of the N alone, only 93% would be the motion of the group as a whole, so its threshold could be quite different.", "series": "Other records change the material, its ending, the modifier, its coverage, the kicked atoms or the angle.", "method": "Born–Oppenheimer molecular dynamics in plane-wave PAW DFT, with r²SCAN in VASP, a cutoff of 400 eV and no dipole correction. It has Γ alone, Gaussian smearing of 0.08 eV, whose free energy it follows, and the PAW files H, N and Si.", "search": "The kicked atoms are given one common velocity, and the rest start still, at 0 K. Velocity Verlet moves them on VASP's forces, with no thermostat and a time step that keeps each move under about 0.1 Å. As bonds stretch, the electrons are solved again from spin-polarised starts, and a lower state is taken. A trial near the threshold then goes back to about where that state became the lower. The energy that it still gains is added to the outward motion of the kicked atoms and their ligands. A trial ends once the leading atom has turned back, or has come clear, with whatever it carries, by 2.5 Å more than the covalent radii's sum and at least 4 Å, or by 0.8 Å less once it's over the whole slab and pulled by under 0.2 eV/Å. One that does neither in 1.6 ps or 700 steps, or that nears the slab's next image, counts as not leaving. One that is clear counts as leaving if it has energy to spare. That is its kinetic energy along the normal, less the binding that remains and the numerical drift of the total energy, of which a hot molecule, or one with atoms that weren't kicked, is charged only its rise's share. The binding comes from the slab and the fragment calculated apart, each neutral and as it stands. Kicks are tried until one that takes it off and one that doesn't lie within 6%. That assumes that a stronger kick never does less, which can fail where the atom runs into others or can take them with it. Where that seemed likely, a weaker kick was tried too.", "limits": "This is one site and one direction, and counts only the first flight. What leaves is taken to be neutral, and the electrons stay in their lowest state that was found. Their total spin is free to change, which a real flight may be too quick for, and would then cost more. There are no vibrations, which would spread the threshold, and no spin–orbit coupling, which would lower it for a heavy open-shell atom. It isn't the ion energy at which sputtering begins, since an ion passes on only part of its energy, and that has to be turned outwards.", "check_against_measurements": "Three thresholds in r²SCAN were checked against electron-beam damage. A threshold's largest part is the energy to free an atom, which was checked by 24 elements' cohesive energies, without zero-point or spin–orbit terms. In r²SCAN those are a mean of 0.36 eV (6%) off, and the differences between elements 0.51 eV (25%), of which 94% have the right sign. The three thresholds meet the marks that were set beforehand, and those differences miss theirs, of 20%. Neither check has a surface of this sort, so it's unchecked.", "slab": "H₄₅N₆₉Si₄₅, over 150 Å². The slab was cut from the bulk crystal, with five atomic planes. Its lowest layers are held at the bulk's places, and their cut bonds are capped with H. Its top was annealed with the learned potential PET-MAD-S 1.6, and r²SCAN+rVV10 then chose among several forms. The crystal's own narrow channels run straight through the slab, to its held back. Its lattice is r²SCAN+rVV10's, from our DFT code. Its free atoms were relaxed in r²SCAN in VASP, to a largest force of 0.04 eV/Å.", "threshold_in_r²SCAN": {"eV": 11.0, "between_eV": [10.67, 11.26], "found": "as the middle of those two kicks, to within 2.7%", "the_N_leaves_just_above_it_as": "NH", "ratio_to_the_frozen_removal_energy": 1.48}, "the_kicked_atoms": {"about": "In r²SCAN, before the kick. Bonds are judged by distance, up to 1.25 times the covalent radii's sum, but none is counted between a compound's cations, and only one for an H on a non-metal. Bader's charges scatter by about 0.1 e between like atoms.", "kicked_mass_Da": 15.0, "depth_of_the_N_under_the_highest_atom_Å": 2.35, "bonds_to_the_rest_Å": {"N–Si": [1.71, 1.71]}, "bonds_within_the_group_Å": {"N–H": [1.02]}, "Bader_charges_e": {"the_kicked_N": -2.0, "the_whole_group": -1.54, "mean_of_the_atoms_that_hold_it": {"Si": 3.08}}, "the_slab's_gap_on_these_k_points_eV": 4.03}, "frozen_removal_energy": {"about": "The energy to take the kicked atoms far away with every atom frozen, theirs and the slab's, as single points on the r²SCAN structure. The slab and the free atoms are each neutral, and each the lowest that a few starting spins led to. The other methods start from r²SCAN's electronic states, and only rVV10 has long-range dispersion. Nothing relaxes, so it's more than a desorption energy.", "eV": {"r²SCAN": 7.41, "r²SCAN+rVV10": 7.54, "PBEsol": 7.71, "RPBE": 6.64, "HSE06": 7.38}, "the_methods": "agree that it costs energy", "spread_eV": 1.07, "spread_%_of_r²SCAN's": 14.4, "moments_in_r²SCAN_μB": {"free NH": 2, "the slab that is left": 0.0}}, "trials_in_r²SCAN": [{"kick_eV": 10.67, "outcome": "the N turned back", "after_fs": 70, "steps_calculated": 64, "highest_rise_of_the_group's_centre_Å": 2.66, "gained_by_changes_of_spin_state_eV": 0.03, "drift_of_the_total_energy_%_of_the_kick": 0.5}, {"kick_eV": 11.26, "outcome": "NH leaves", "after_fs": 148, "steps_calculated": 114, "highest_rise_of_the_group's_centre_Å": 4.96, "kinetic_energy_along_the_normal_eV": 0.27, "binding_that_remains_eV": 0.05, "spare_eV": 0.14, "gained_by_changes_of_spin_state_eV": 0.02, "drift_of_the_total_energy_%_of_the_kick": 1.5}, {"kick_eV": 11.93, "outcome": "NH leaves", "after_fs": 88, "steps_calculated": 81, "highest_rise_of_the_group's_centre_Å": 5.32, "kinetic_energy_along_the_normal_eV": 1.84, "binding_that_remains_eV": 0.05, "spare_eV": 1.7, "gained_by_changes_of_spin_state_eV": 0.04, "drift_of_the_total_energy_%_of_the_kick": 1.1}, {"kick_eV": 13.34, "outcome": "NH leaves", "after_fs": 60, "steps_calculated": 61, "highest_rise_of_the_group's_centre_Å": 4.88, "kinetic_energy_along_the_normal_eV": 4.0, "binding_that_remains_eV": 0.07, "spare_eV": 3.85, "gained_by_changes_of_spin_state_eV": 0.07, "drift_of_the_total_energy_%_of_the_kick": 0.6}], "the_slowest_flight_that_left": {"about": "In r²SCAN, after the kick of 11.26 eV. The rise, the kinetic energy and the pull are along the normal, for the centre of mass of the kicked atoms with any ligands that hung on them, less any that have broken away. Their moment is that within the PAW spheres, which hold only part of it.", "columns": ["fs", "rise_Å", "kinetic_energy_eV", "the_cell's_potential_energy_eV", "pull_back_eV_per_Å", "moment_μB"], "rows": [[4.62, 0.54, 9.13, 2.11, 6.39, 0.0], [10.01, 1.06, 5.63, 5.06, 6.33, 0.0], [16.68, 1.55, 3.2, 6.63, 3.47, 0.35], [25.04, 2.02, 2.07, 7.78, 1.29, 0.8], [35.51, 2.51, 1.36, 8.22, 1.53, 0.9], [50.56, 3.04, 0.67, 9.49, 1.08, 1.03], [71.56, 3.53, 0.27, 9.63, 0.36, 1.11], [98.56, 4.01, 0.29, 8.38, -0.12, 1.25], [124.04, 4.51, 0.29, 8.03, 0.02, 1.26]], "hardest_pull_eV_per_Å": 6.9, "at_a_rise_of_Å": 0.8, "as_NH_comes_clear": {"angle_from_the_normal_deg": 36, "kinetic_energy_of_its_sideways_motion_eV": 0.14, "kinetic_energy_of_its_rotation_and_vibration_eV": 0.04, "kinetic_energy_of_the_slab_eV": 2.75, "largest_move_of_an_atom_of_the_slab_Å": 1.33}}, "tests_of_the_method": {"The frozen removal energy in r²SCAN on a shifted 2×2 mesh": {"eV": 7.41, "difference_eV": 0.0, "difference_%": 0.0}}, "structure": {"about": "In Å, with atoms counted from 0.", "cell": [[13.158, 0.0, 0.0], [-6.579, 11.395, 0.0], [0.0, 0.0, 23.3]], "symbols": ["Si", "Si", "Si", "Si", "Si", "Si", "Si", "Si", "Si", "N", "N", "N", "N", "N", "N", "N", "N", "N", "N", "N", "N", "Si", "Si", "Si", "Si", "Si", "Si", "Si", "Si", "Si", "N", "N", "N", "N", "N", "N", "N", "N", "N", "N", "N", "N", "Si", "Si", "Si", "Si", "Si", "Si", "Si", "Si", "Si", "N", "N", "N", "N", "N", "N", "N", "N", "N", "N", "N", "N", "Si", "Si", "Si", "Si", "Si", "Si", "Si", "Si", "Si", "N", "N", "N", "N", "N", "N", "N", "N", "N", "N", "N", "N", "Si", "Si", "Si", "Si", "Si", "Si", "Si", "Si", "Si", "N", "N", "N", "N", "N", "N", "N", "N", "N", "N", "N", "N", "H", "H", "H", "H", "H", "H", "H", "H", "H", "H", "H", "H", "H", "H", "H", "H", "H", "H", "H", "H", "H", "H", "H", "H", "H", "H", "H", "N", "N", "N", "H", "H", "H", "H", "H", "H", "N", "N", "N", "H", "H", "H", "H", "H", "H", "N", "N", "N", "H", "H", "H", "H", "H", "H"], "positions": [[1.52, 2.207, 3.197], [1.52, 9.804, 3.197], [8.099, 6.006, 3.197], [3.908, 4.011, 3.197], [10.487, 0.212, 3.197], [-2.672, 7.809, 3.197], [1.152, 5.177, 3.197], [7.731, 1.378, 3.197], [7.731, 8.975, 3.197], [2.193, 3.798, 3.197], [8.772, 0.0, 3.197], [-4.386, 7.597, 3.197], [-0.203, 9.989, 3.197], [6.376, 6.19, 3.197], [-0.203, 2.392, 3.197], [4.609, 2.426, 3.197], [4.609, 10.023, 3.197], [-1.97, 6.225, 3.197], [-4.406, 10.375, 3.197], [2.173, 6.577, 3.197], [8.752, 2.779, 3.197], [5.059, 1.591, 4.649], [5.059, 9.188, 4.649], [-1.52, 5.39, 4.649], [-3.908, 11.183, 4.649], [2.672, 7.384, 4.649], [9.251, 3.586, 4.649], [-1.152, 10.017, 4.649], [5.427, 6.218, 4.649], [-1.152, 2.42, 4.649], [4.386, 0.0, 4.649], [4.386, 7.597, 4.649], [-2.193, 3.798, 4.649], [0.203, 5.205, 4.649], [6.782, 1.406, 4.649], [6.782, 9.003, 4.649], [1.97, 1.372, 4.649], [1.97, 8.969, 4.649], [8.549, 5.171, 4.649], [4.406, 4.818, 4.649], [10.985, 1.02, 4.649], [-2.173, 8.617, 4.649], [1.506, 2.208, 6.103], [1.506, 9.805, 6.103], [8.085, 6.007, 6.103], [3.914, 3.998, 6.103], [10.493, 0.2, 6.103], [-2.665, 7.797, 6.103], [1.159, 5.189, 6.103], [7.739, 1.391, 6.103], [7.738, 8.988, 6.103], [2.193, 3.798, 6.131], [8.772, 0.0, 6.131], [-4.386, 7.597, 6.131], [-0.22, 9.988, 6.094], [6.359, 6.189, 6.094], [-0.22, 2.391, 6.094], [4.618, 2.413, 6.094], [4.618, 10.01, 6.094], [-1.961, 6.211, 6.094], [-4.399, 10.39, 6.094], [2.18, 6.592, 6.094], [8.759, 2.793, 6.094], [5.076, 1.587, 7.557], [5.075, 9.183, 7.557], [-1.504, 5.385, 7.557], [-3.912, 11.199, 7.557], [2.667, 7.4, 7.557], [9.246, 3.602, 7.557], [-1.163, 10.005, 7.557], [5.415, 6.206, 7.557], [-1.164, 2.408, 7.557], [4.386, 0.0, 7.648], [4.386, 7.597, 7.648], [-2.193, 3.799, 7.648], [0.216, 5.219, 7.556], [6.795, 1.42, 7.556], [6.795, 9.017, 7.556], [1.952, 1.376, 7.556], [1.952, 8.973, 7.556], [8.531, 5.175, 7.556], [4.412, 4.8, 7.556], [10.991, 1.002, 7.556], [-2.167, 8.599, 7.556], [1.537, 2.21, 9.019], [1.537, 9.806, 9.02], [8.116, 6.008, 9.02], [3.897, 4.025, 9.02], [10.476, 0.227, 9.019], [-2.682, 7.824, 9.02], [1.144, 5.161, 9.02], [7.724, 1.363, 9.02], [7.724, 8.959, 9.02], [2.193, 3.798, 9.183], [8.772, 0.0, 9.183], [-4.386, 7.597, 9.183], [-0.157, 10.015, 8.937], [6.422, 6.217, 8.937], [-0.157, 2.419, 8.937], [4.563, 2.453, 8.937], [4.563, 10.05, 8.937], [-2.016, 6.252, 8.937], [-4.406, 10.322, 8.937], [2.173, 6.524, 8.937], [8.752, 2.726, 8.937], [4.546, 1.866, 2.36], [4.546, 9.463, 2.36], [-2.033, 5.664, 2.36], [-3.89, 10.602, 2.359], [2.69, 6.803, 2.359], [9.268, 3.005, 2.359], [-0.657, 10.323, 2.36], [5.922, 6.525, 2.36], [-0.657, 2.727, 2.36], [1.971, 1.461, 2.0], [1.971, 9.058, 2.0], [8.55, 5.26, 2.0], [4.328, 4.775, 2.0], [10.907, 0.976, 2.0], [-2.251, 8.573, 2.0], [0.28, 5.159, 2.0], [6.859, 1.361, 2.0], [6.859, 8.958, 2.0], [4.143, 1.818, 9.621], [4.144, 9.415, 9.621], [-2.435, 5.617, 9.621], [-3.647, 10.276, 9.621], [2.932, 6.479, 9.622], [9.511, 2.68, 9.622], [-0.497, 10.695, 9.622], [6.082, 6.897, 9.621], [-0.497, 3.1, 9.621], [2.097, 1.377, 10.426], [2.098, 8.975, 10.426], [8.677, 5.177, 10.426], [2.03, 1.912, 11.285], [2.033, 9.511, 11.284], [8.616, 5.714, 11.284], [1.785, 0.422, 10.558], [1.785, 8.02, 10.561], [8.363, 4.223, 10.563], [4.338, 4.926, 10.426], [10.917, 1.128, 10.426], [-2.243, 8.725, 10.426], [-2.677, 8.403, 11.284], [3.908, 4.6, 11.285], [10.489, 0.801, 11.285], [5.321, 5.133, 10.559], [11.9, 1.337, 10.557], [-1.26, 8.931, 10.562], [0.144, 5.091, 10.426], [6.723, 1.293, 10.426], [6.723, 8.889, 10.426], [0.641, 4.88, 11.285], [7.221, 1.083, 11.285], [7.219, 8.676, 11.284], [-0.526, 5.839, 10.561], [6.052, 2.04, 10.559], [6.053, 9.637, 10.561]], "held_atoms": [0, 1, 2, 3, 4, 5, 6, 7, 8, 9, 10, 11, 12, 13, 14, 15, 16, 17, 18, 19, 20, 21, 22, 23, 24, 25, 26, 27, 28, 29, 30, 31, 32, 33, 34, 35, 36, 37, 38, 39, 40, 41, 105, 106, 107, 108, 109, 110, 111, 112, 113, 114, 115, 116, 117, 118, 119, 120, 121, 122], "kicked_atoms": [96, 129], "direction_of_the_kick": [0, 0, 1], "moves_of_over_0.2_Å_by_the_end_of_the_trial_at_11.26_eV": {"N 83": [0.19, -0.05, 0.04], "Si 85": [-0.39, 0.21, -0.42], "N 94": [-0.08, -0.01, -0.32], "N 96": [2.07, 0.38, 4.95], "H 127": [-0.17, 0.14, -0.02], "H 128": [-0.28, 0.15, 0.11], "H 129": [2.31, -0.88, 5.13], "N 133": [-1.23, 0.24, -0.35], "H 136": [-1.27, 0.2, -0.33], "H 139": [-0.76, 0.2, -0.36], "H 140": [-0.32, 0.08, 0.16], "N 142": [-0.19, -0.1, -0.03], "N 143": [0.39, 0.05, -0.19], "H 144": [0.28, 0.42, -0.2], "H 146": [-0.31, -0.02, -0.08], "H 148": [-0.2, -0.13, 0.07], "H 149": [0.43, -0.2, -0.28], "N 151": [0.22, -0.1, 0.03], "H 154": [-0.21, -0.69, -0.21], "H 157": [0.18, -0.2, 0.2]}}, "run_times": ["r²SCAN relaxation in VASP (159 atoms): 270 s on 32 vCPUs (AMD EPYC).", "single point in VASP (r²SCAN), 7 runs (157 to 159 atoms): 69 to 431 s each on 32 vCPUs (AMD EPYC, Intel Xeon).", "single points of a free atom or molecule in VASP, in several spin states (r²SCAN), 4 runs (2 atoms): 59 to 76 s each on 16 vCPUs (AMD EPYC).", "a leg of a r²SCAN trajectory in VASP, 8 runs (159 atoms): 1,137 to 4,560 s each on 32 vCPUs (AMD EPYC, Intel Xeon).", "single points in VASP (r²SCAN, r²SCAN+rVV10, PBEsol, RPBE), 2 runs (157 to 159 atoms): 149 to 195 s each on 32 vCPUs (AMD EPYC).", "single points of a free atom or molecule in VASP, in several spin states (r²SCAN, r²SCAN+rVV10, PBEsol, RPBE) (2 atoms): 100 s on 16 vCPUs (AMD EPYC).", "r²SCAN single point in VASP, with Bader's charges by critic2 (159 atoms): 172 s on 32 vCPUs (Intel Xeon).", "single points in VASP (r²SCAN, HSE06), 2 runs (157 to 159 atoms): 496 to 1,325 s each on 32 vCPUs (AMD EPYC).", "single points of a free atom or molecule in VASP, in several spin states (r²SCAN, HSE06) (2 atoms): 66 s on 16 vCPUs (AMD EPYC)."]}